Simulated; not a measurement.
{"formula": "SrNiZrS3", "space_group": "Cmcm", "property": "Bader charges", "method": {"name": "r²SCAN, with Bader's analysis of the density", "program": "our DFT code", "known_error": "In our tests on over 100 crystals, our DFT code's and VASP's mean charges of an element differed by 0.01 e in the median, and by about 0.3 e at most, in perchlorates, where our DFT code's match a calculation with all the electrons."}, "notes": ["A Bader charge is not an oxidation state: in a salt it's usually smaller, and in an alloy it also counts how the atoms share the space.", "Our own script averages the atoms' charges, and gives any maximum of the density on a bond between two like atoms of a non-metal or metalloid to those atoms.", "Electrons between the atoms, as in an electride, count as an atom's unless the density has a maximum there."], "caution": "The crystal's structure or ground state is in some doubt; see the notes after the results.", "structure": {"cell": {"a": 3.74, "b": 12.988, "c": 9.588}, "sites": [["Sr", "4c", 0, 0.2553, 0.25], ["Ni", "4c", 0, 0.5284, 0.25], ["Zr", "4a", 0, 0, 0], ["S", "4c", 0, 0.929, 0.25], ["S", "8f", 0, 0.3663, 0.5623]], "relaxed_in": "r²SCAN", "starting_structure": "a calculated one from the Alexandria database"}, "values": {"mean_charges_e": {"Sr": 1.52, "Ni": 0.23, "Zr": 2.05, "S": -1.26}, "mean_basin_volumes_Å3": {"Sr": 17.8, "Ni": 12.4, "Zr": 12.7, "S": 24.5}}, "ground_state": {"method": "r²SCAN", "program": "our DFT code", "energy_above_hull_meV_per_atom": 4, "magnetic_order": "none"}, "notes_on_the_results": {"notes": ["The remaining notes are on the crystal's structure and ground state.", "The ground state's bands, in r²SCAN, touch or overlap only slightly, and that functional can close a real gap."]}, "run_times": {"this_property": ["Our DFT code, r²SCAN single point with Bader charges (12 atoms, 432 k-points): 14 s on 16 vCPUs (AMD EPYC)."]}}